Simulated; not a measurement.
{"formula": "Hg3CdS4", "space_group": "I-42m", "property": "second-order optical susceptibility", "method": {"name": "r²SCAN perturbation theory to third order, for the electrons at low frequency with the ions held, on the structure from r²SCAN+rVV10", "program": "The DFT code, with our own scripts for the figures over directions", "known_error": "The error of these figures isn't known, since our tests against measurement counted no such run."}, "notes": ["The response has local fields but no excitons, and keeps r²SCAN's own gap, which is about 0.2 eV on its k-mesh, though a mesh can miss the band edges.", "A direction in square brackets is a lattice vector's.", "The values leave out spin–orbit coupling.", "The remaining notes are on the crystal's structure and ground state.", "The ground state's two gaps alone don't show whether spin–orbit coupling has inverted the bands."], "caution": "The crystal's structure or ground state is in some doubt; see the notes after the results.", "structure": {"cell": {"a": 5.883, "c": 11.767}, "sites": [["Hg", "2a", 0, 0, 0], ["Hg", "4d", 0, 0.5, 0.25], ["Cd", "2b", 0, 0, 0.5], ["S", "8i", 0.2484, 0.2484, 0.3758]], "relaxed_in": "r²SCAN+rVV10", "starting_structure": "a calculated one from the Alexandria database"}, "values": {"powder_d_pm_per_V": null, "largest_d_with_pump_and_harmonic_polarised_alike_pm_per_V": null}, "ground_state": {"method": "r²SCAN+rVV10", "program": "dft", "energy_above_hull_meV_per_atom": 35, "magnetic_order": "none"}, "notes_on_the_results": {"notes": ["This run failed a check, so its figures are only in these notes, as calculated, and aren't given as values. In r²SCAN+rVV10 the gap is only 0.19 eV, which is too small for us to rely on a response of third order. In r²SCAN+rVV10 the least direct gap is only 0.19 eV, which is too small for us to rely on a response of third order.", "d = χ⁽²⁾/2 in pm/V, with x, y and z along a, b and c: d₁₄ = −177, and symmetry gives the rest.", "Kurtz and Perry's root mean square over orientations, as for a powder, is 149 pm/V. With the pump and its harmonic polarised alike, d reaches 204 pm/V, along [221].", "The electrons' refractive index at low frequency is 3.095 for light polarised across c and 3.089 along it. Miller's ratio, the powder's d over the cube of the mean susceptibility of 8.57, is 0.238 pm/V. The run bounds its own numerical error at 0.17 pm/V in an entry of d.", "The remaining notes are on the crystal's structure and ground state.", "In r²SCAN+rVV10, a gap as narrow as this crystal's is often half the real one, or less."]}, "run_times": {"this_property": ["r²SCAN DFPT Raman tensors and χ⁽²⁾ with their ground state (8 atoms, 4×4×4 k-mesh, 8×8×8 k-mesh for the density and further k-points of its own for the field's response): 5.4 min on 16 vCPUs (AMD EPYC)."]}}